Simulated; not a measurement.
{"formula": "AgNbO3", "space_group": "Pm-3m", "property": "band gap under pressure", "method": {"name": "r²SCAN, from cells of slightly less and more volume with the shape and atoms relaxed, at 0 K", "program": "dft", "known_error": "In our tests of r²SCAN on nine mostly stiff crystals without moments, the gap's dE/d ln V was on average 1.0 eV from the measured one and its dE/dP 7 meV per GPa, though a soft crystal's error per GPa can be many times that."}, "notes": ["The remaining notes are on the crystal's structure and ground state.", "A real form can lie above another if it is made at high pressure or temperature. DFT can also misrank two forms, as r²SCAN puts rutile above anatase, and hcp Co above bcc.", "r²SCAN puts Cu's and Ag's filled d levels too high, so such a compound's gap is typically 0.8 to 1.5 eV too narrow, and can close."], "structure": {"cell": {"a": 3.961}, "sites": [["Ag", "1a", 0, 0, 0], ["Nb", "1b", 0.5, 0.5, 0.5], ["O", "3c", 0, 0.5, 0.5]], "relaxed_in": "r²SCAN", "starting_structure": "a calculated one from the Materials Project"}, "values": {"gap_slope_with_pressure_meV_per_GPa": 7.8, "gap_slope_with_log_volume_eV": -1.66, "least_direct_gap_slope_with_log_volume_eV": -1.05, "hydrostatic_bulk_modulus_GPa": 213}, "ground_state": {"method": "r²SCAN", "program": "dft", "energy_above_hull_meV_per_atom": 45, "band_gap_eV": 1.8, "magnetic_order": "none"}, "notes_on_the_results": {"notes": ["With 2% less and more volume (steps of 0.02 in ln V), and the shape and atoms relaxed, the pressure changes by +4.44 and −4.06 GPa, which is a bulk modulus of 213 GPa.", "The r²SCAN gap changes by +33 meV when squeezed and by −34 meV when stretched, so dE/d ln V is −1.66 eV and dE/dP is 7.8 meV per GPa.", "The least direct gap changes by +21 meV when squeezed and by −22 meV when stretched, so its dE/d ln V is −1.05 eV and its dE/dP is 5.0 meV per GPa.", "The remaining notes are on the crystal's structure and ground state.", "The crystal lies 45 meV per atom above another structure of this formula, one built by analogy in space group C2/m.", "Another structure of this formula, a measured one (COD 1100916) in space group Pbcm, lies 29 meV per atom below the crystal."]}, "run_times": {"this_property": ["r²SCAN relaxation in a fixed cell, 3 runs (5 atoms, 686 k-points, 1 step): 7 s each on 4 vCPUs (AMD EPYC), summing to 21 s.", "r²SCAN single point with band energies, 3 runs (5 atoms, 128 k-points): from 5 s (bands at 30 k-points) to 6 s (bands at 38 k-points) on 4 vCPUs (AMD EPYC), summing to 16 s.", "Together these used 2.5 vCPU-minutes."]}}